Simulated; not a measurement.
{"formula": "Ba4EuPd3O12", "space_group": "C2/m", "property": "electric field gradients and quadrupole couplings", "method": {"name": "r²SCAN", "program": "dft", "known_error": "In our tests on 74 crystals, none a known magnet or with a U, 83 quadrupole couplings lay typically 10% from the measured ones, but small ones can be far off, and in four salts with nearly degenerate d orbitals Fe's Mössbauer splittings were mostly 1.6 to 3 times too large."}, "notes": ["The gradients are for atoms at rest. Vzz is the tensor's principal value of largest size. A coupling is the size of eQVzz/h, for the isotope's tabulated quadrupole moment Q (Stone, IAEA, INDC(NDS)-0833, 2021). A site's number counts its element's sites in the structure's order.", "Spin–orbit coupling is left out, which can move the gradients at and beside Eu. In our tests it moved some heavy elements' by next to nothing, and Bi's in Bi₂Se₃ by over half.", "The gradients are those of the magnetic state, whose order, uneven filling of the orbitals or slight distortion can give a site a gradient or an asymmetry that the structure's symmetry forbids. Where it makes a site's atoms differ, the largest is given. An NQR line leaves out the hyperfine field of that order, which would split it.", "The remaining notes are on the crystal's structure and ground state.", "r²SCAN can make the volume of a compound of divalent Eu 5% too small. It also binds trivalent Eu too weakly, by about 0.6 eV for each Eu atom beyond its usual error, in our test against measurement.", "r²SCAN can choose the wrong magnetic order in a metal."], "caution": "Some of these results are doubtful; see the notes after them.", "values": {"sites": {"Ba1": {"Vzz_1e21_V_per_m2": 8.33, "asymmetry": 0.13, "isotope": "137Ba", "quadrupole_coupling_size_MHz": 47.5, "highest_NQR_line_MHz": 23.8}, "Ba2": {"Vzz_1e21_V_per_m2": 4.12, "asymmetry": 0.47, "isotope": "137Ba", "quadrupole_coupling_size_MHz": 23.5, "highest_NQR_line_MHz": 12.2}, "Eu": {"Vzz_1e21_V_per_m2": null}, "Pd1": {"Vzz_1e21_V_per_m2": null}, "Pd2": {"Vzz_1e21_V_per_m2": null}, "O1": {"Vzz_1e21_V_per_m2": 11.9, "asymmetry": 0.3, "Vzz_axis": "towards a neighbouring Pd", "isotope": "17O", "quadrupole_coupling_size_MHz": 7.34, "highest_NQR_line_MHz": 2.16}, "O2": {"Vzz_1e21_V_per_m2": -12.2, "asymmetry": 0.17, "Vzz_axis": "along b", "isotope": "17O", "quadrupole_coupling_size_MHz": 7.57, "highest_NQR_line_MHz": 2.26}, "O3": {"Vzz_1e21_V_per_m2": 11.2, "asymmetry": 0.26, "Vzz_axis": "towards a neighbouring Pd", "isotope": "17O", "quadrupole_coupling_size_MHz": 6.93, "highest_NQR_line_MHz": 2.05}, "O4": {"Vzz_1e21_V_per_m2": -12.9, "asymmetry": 0.1, "Vzz_axis": "at 89° to its shortest bond (to Pd)", "isotope": "17O", "quadrupole_coupling_size_MHz": 7.97, "highest_NQR_line_MHz": 2.39}}}, "structure": {"cell": {"a": 10.235, "b": 5.849, "c": 10.776, "beta": 112.54}, "sites": [["Ba", "4i", 0.1314, 0, 0.3827], ["Ba", "4i", 0.2732, 0, 0.854], ["Eu", "2a", 0, 0, 0], ["Pd", "2d", 0, 0.5, 0.5], ["Pd", "4i", 0.4294, 0, 0.2342], ["O", "4i", 0.237, 0, 0.0964], ["O", "4i", 0.3782, 0, 0.6083], ["O", "8j", 0.0052, 0.2577, 0.8541], ["O", "8j", 0.1137, 0.275, 0.6421]], "relaxed_in": "r²SCAN", "starting_structure": "a guess, made by putting other elements into another crystal's structure, and relaxing or resizing it with learned potentials"}, "ground_state": {"method": "r²SCAN", "program": "dft", "energy_above_hull_meV_per_atom": 0, "magnetic_order": "ferromagnetic", "kind_of_order_is_decided_in_this_method": false}, "notes_on_the_results": {"notes": ["In 10²¹ V/m², Vzz comes out as −4.75 (asymmetry 0.35) at Eu. That isn't given as a value, since the f shell isn't half full, and this calculation can't be relied on for which of its orbitals are filled.", "In 10²¹ V/m², Vzz comes out as −1.63 (asymmetry 0.97) at Pd1 and +2.0 (asymmetry 0.42) at Pd2. That isn't given as a value, since it's what is left of large parts that cancel, on which our codes have disagreed.", "By Löwdin's projections, O1's p orbital along the axis of Vzz holds 1.44 electrons, and the two across it 1.72 each on average; O2's p orbital along the axis of Vzz holds 1.82 electrons, and the two across it 1.53 each on average; O4's p orbital along the axis of Vzz holds 1.83 electrons, and the two across it 1.52 each on average. These counts move charge from anions to cations, so they compare only between sites with like neighbours, and to about 0.03 electron. In our tests such counts followed large changes of a gradient, but not always those of about 10%.", "At Ba1 and Ba2, a coarser mesh of k-points may change the gradient by up to a quarter, or by 0.04 × 10²¹ V/m² where it is small.", "Where the asymmetry is near 1, Vzz's sign and axis say little.", "The remaining notes are on the crystal's structure and ground state.", "Its Eu has a moment of about 6 μB, which marks it as trivalent, or nearly so. The real trivalent ion has no moment in its ground state, since its orbital moment, which is left out here, cancels its spin. r²SCAN also puts its one empty majority-spin 4f level at or just above the Fermi level, which closes any real gap or makes it far too narrow.", "The magnetic order is undecided, since the lowest states are too close to rank with confidence.", "r²SCAN puts europium's filled 4f states too high, which often closes a gap, and then makes its magnetic order unreliable. In that functional the crystal's electrons nearly fill whole bands, so the real one may well be a semiconductor."]}, "run_times": {"this_property": ["r²SCAN single point with electric field gradients, 2 runs (20 atoms, spin-polarised): 3.1 min (288 k-points) and 6.2 min (726 k-points) on 16 vCPUs (Intel Xeon).", "r²SCAN single point (20 atoms, 576 k-points, spin-polarised): 5.8 min on 16 vCPUs (Intel Xeon).", "Together these used 4.0 vCPU-hours."]}}